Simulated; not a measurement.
{"formula": "Zr3NbN", "space_group": "Pm-3m", "property": "orbital make-up of the electronic states", "method": {"name": "r²SCAN, with Löwdin's projections of the states", "program": "our DFT code", "known_error": "In our tests on 61 crystals, our DFT code and VASP agreed within 0.05 eV on a centre and 1 point on a share nine times in ten, but another choice of orbitals often changes a share by 10 to 60% of itself, and typically moves a centre by 0.1 eV, or by 0.3 for an early metal's d and 0.7 for a metal's p."}, "notes": ["Our DFT code projects the states on free atoms' orbitals, made orthogonal by Löwdin's method, and our own script averages over energy, so counts and shares are approximate.", "A shell's centre is the mean energy of the middle 80% of its filled states, over all its element's atoms, and its marks are the means around their 10% and 90% points. Its count includes its share of the bonds, so a formally empty shell has one too.", "What a shell has below the lowest energy that is counted, as in the 2s bands of N, O and F, is left out, so its count can be short.", "Energies are from the Fermi level, and states are counted down to −12 eV. A shell may have gaps between its marks, so its centre is a mean and needn't be a level. Weight in a distant band can pull a mark far out, and the centre too.", "Densities of states are of both spins, and are converged to about 5%, except beside narrow peaks and in dips. Those at the Fermi level are averaged over about 0.1 eV, so beside a steep edge they take in its tail.", "The rest of the states lies in shells that aren't named, such as most elements' outer s, or in no orbital, as between the atoms. Most metals' empty p shells aren't projected on, so their neighbours' counts and shares take in part of that weight."], "structure": {"cell": {"a": 4.497}, "sites": [["Zr", "3c", 0, 0.5, 0.5], ["Nb", "1a", 0, 0, 0], ["N", "1b", 0.5, 0.5, 0.5]], "relaxed_in": "r²SCAN", "starting_structure": "a calculated one from the Alexandria database"}, "values": {"filled_shells": {"Zr 4d": {"electrons_per_atom": 2.8, "centre_eV": -1.93, "lower_mark_eV": -4.9, "upper_mark_eV": -0.5}, "Nb 4d": {"electrons_per_atom": 4.3, "centre_eV": -1.25, "lower_mark_eV": -2.4, "upper_mark_eV": -0.3}, "N 2p": {"electrons_per_atom": 4.1, "centre_eV": -4.68, "lower_mark_eV": -5.9, "upper_mark_eV": -2.9}}, "states_at_the_fermi_level_per_eV_per_atom": 0.57, "mean_states_per_eV_per_atom_in_ranges_from_the_fermi_level": {"−1.5 to 0 eV": 0.97, "−0.3 to 0 eV": 0.66, "0 to 0.3 eV": 0.54, "0 to 1.5 eV": 0.83}, "shares_at_the_fermi_level_percent": {"Zr 4d": 50, "Nb 4d": 33, "N 2p": 1, "the rest": 17}, "states_at_the_fermi_level_per_eV_per_atom_of_its_element": {"Zr 4d": 0.48, "Nb 4d": 0.94, "N 2p": 0.031}}, "ground_state": {"method": "r²SCAN", "program": "our DFT code", "energy_above_hull_meV_per_atom": 78, "magnetic_order": "none"}, "notes_on_the_results": {"notes": ["Within 1.5 eV of the Fermi level the density of states, per eV and atom and averaged over about 0.1 eV, is highest (1.26) at +0.75 eV. Within 1.5 eV of the Fermi level it is lowest (0.47) at +0.40 eV."]}, "run_times": {"this_property": ["Our DFT code, r²SCAN single point with density of states (5 atoms, 8×8×8 k-mesh, 15×15×15 k-mesh for the density of states): 17 s on 4 vCPUs (Intel Xeon)."]}}